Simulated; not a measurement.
{"material": "Bi4I", "space_group": "C2/m (12)", "method": "Plane-wave PAW DFT in our DFT code, on a perfect, fully ordered crystal, which may really be disordered, or stable only at another pressure or temperature. The main method, r²SCAN, relaxed it at 0 K within its space group, and searched its primitive cell for a lower electronic or magnetic state. Its Fermi surface is in r²SCAN, PBEsol, LAK (the meta-GGA of Lebeda, Aschebrock and Kümmel), HSE06 and r²SCAN with spin–orbit coupling, all from that structure and any moments, with no further search. Spin–orbit coupling is left out unless it's named. The interpolated bands were cut into sheets at a row of energies, for a thermal mean at 295 K, and Chambers's formula was summed over the electrons' semiclassical orbits on them, without magnetic breakdown. Except in any section on phonons, the scattering isn't calculated. Every state is assumed to have either the same mean free path λ or the same relaxation time, whose size then cancels from the weak-field Hall coefficient. In r²SCAN, PBEsol, LAK, HSE06 and r²SCAN with spin–orbit coupling the sheets are the program's coarser ones, since the run with the usual ones failed. The Hall tensors for assumed scattering in r²SCAN, PBEsol, LAK, HSE06 and r²SCAN with spin–orbit coupling, at 295 K, and any bands' parts of them, come instead from further runs, in which our own code summed the weak-field limit of Chambers's formula over the sheets' triangles, with no orbits. Those sheets were cut at the usual accuracy, though in PBEsol, LAK, HSE06 and r²SCAN with spin–orbit coupling without the program's optional refinement.", "definitions": "The Hall tensor R is that of E = (R B) × J, and is negative for electrons. Its mean is a third of its trace. The Hall density is 1/|eR|, from that mean, and counts the carriers only for a single round pocket. ρλ is the resistivity times an equal path, and its mean is that of the mean conductivity. The Hall mobility is the size of the mean R over the mean resistivity, so in an anisotropic metal it mixes directions. It's left out where the anisotropy is extreme, or puts it above the mobility for every choice of axes. The ballistic conductance is per area of the named plane. x lies along a, y in the plane of a and b, and z at right angles to both.", "tests": "Our tests, as shares of a Hall tensor's largest component (or of 0.5e-10 m³/C, if that is more), for assumed scattering: in the main method, finer meshes and sheets moved about 4,000 metals' tensors at 0 K by a median 0.3%, about one in 100 by over 10%, and the worst by 56%. Our own sum over the triangles stands in for the orbits where the usual sheets failed, where ρλ differs over tenfold between directions, or where the tensors at 0 and 295 K lie very far apart. In PBEsol, VASP with BoltzTraP2 repeated 131 cells of up to 8 atoms within a median 2.5% for equal paths and 5% for equal times, though a tenth were over about 20% off, and the worst 73%. The finer settings moved the mean transverse magnetoresistance at 100 T nm by a median 0.3% of itself and up to 20%, where it's over 0.001%. HSE06's k-mesh is twice as coarse as the others', and neither it nor the phonons' meshes were tested.", "lab_check": "Our Hall coefficients missed their lab check, which was fixed beforehand for equal paths. In 15 nonmagnetic compounds at room temperature, two of them silicides and none an aluminide, the main method's differed from the measured ones by a median 59%, with one sign wrong, and 5 of 14 elements' signs were wrong too. For equal times the compounds' differed by 57%, with no sign wrong. With the phonons' own scattering they differed by 39%, with no sign wrong, in the 14 that gave a value. Most of the measurements are of films or were read off figures, and three doubtful ones were left out. Other studies of three of our worst misses, which we looked for only afterwards, differ from those used by up to tenfold and lie nearer to ours, so these figures may overstate our errors up to twofold.", "doubts": ["Dispersion may matter to its structure, and was left out, so any weakly bound layers or chains may lie too far apart.", "Some of these results are doubtful; see the notes after them."], "with_the_phonons'_scattering": "Its phonons weren't calculated, so its stability is unchecked too.", "Hall_coefficient_at_295_K_for_assumed_scattering_1e-10_m3_C": {"r²SCAN": {"equal_mean_free_paths": {"xx": 15.9, "xz": -3.71, "yy": 18.1, "zx": -0.56, "zz": 24.8, "mean": 19.6}, "equal_relaxation_times": {"xx": -6.19, "xz": -0.317, "yy": -17.2, "zx": 2.55, "zz": -0.725, "mean": -8.03}}, "PBEsol": {"equal_mean_free_paths": {"xx": 14.8, "xz": -3.86, "yy": 16.7, "zx": -1.21, "zz": 21.9, "mean": 17.8}, "equal_relaxation_times": {"xx": -5.38, "xz": -0.422, "yy": -14.9, "zx": 1.9, "zz": -0.754, "mean": -7.03}}, "LAK": {"equal_mean_free_paths": {"xx": 17.4, "xz": -2.37, "yy": 19.6, "zx": -0.049, "zz": 24.0, "mean": 20.3}, "equal_relaxation_times": {"xx": -5.22, "xz": -0.148, "yy": -16.4, "zx": 2.05, "zz": -1.02, "mean": -7.54}}, "HSE06": {"equal_mean_free_paths": {"xx": 15.9, "xz": -2.69, "yy": 20.6, "zx": 1.17, "zz": 25.5, "mean": 20.7}, "equal_relaxation_times": {"xx": -5.99, "xz": 0.012, "yy": -17.4, "zx": 3.19, "zz": -0.482, "mean": -7.97}}, "r²SCAN with spin–orbit coupling": {"equal_mean_free_paths": {"xx": 15.6, "xz": -8.63, "yy": 19.7, "zx": -11.6, "zz": 31.9, "mean": 22.4}, "equal_relaxation_times": {"xx": 7.36, "xz": -8.13, "yy": 30.0, "zx": -17.7, "zz": 16.7, "mean": 18.0}}}, "its_mean_for_equal_paths": {"sign": "All 5 methods with a value have it positive, though they share that assumption.", "range_across_methods_1e-10_m3_C": 4.6, "as_percent_of_their_mean_size": 23.0, "equal_times_give_the_opposite_sign_in": ["r²SCAN", "PBEsol", "LAK", "HSE06"]}, "from_that_mean": {"r²SCAN with spin–orbit coupling": {"sign": "as of holes", "Hall_density_1e22_per_cm3": 0.278, "Hall_density_per_atom": 0.107, "Hall_mobility_for_each_nm_of_path_cm2_V_s": 3.83}}, "by_band_in_r²SCAN_for_equal_paths": {"about": "The bands near the Fermi level, upwards in energy, but for those with next to no part. Two that a screw axis sticks together on a face of the zone count as one.", "bands": [{"percent_of_the_conductivity": 0.0, "part_of_the_mean_Hall_coefficient_1e-10_m3_C": 0.005}, {"percent_of_the_conductivity": 0.0, "part_of_the_mean_Hall_coefficient_1e-10_m3_C": 0.074}, {"percent_of_the_conductivity": 1.6, "part_of_the_mean_Hall_coefficient_1e-10_m3_C": 3.55}, {"percent_of_the_conductivity": 37.6, "part_of_the_mean_Hall_coefficient_1e-10_m3_C": 18.4}, {"percent_of_the_conductivity": 25.1, "part_of_the_mean_Hall_coefficient_1e-10_m3_C": -0.254}, {"percent_of_the_conductivity": 35.7, "part_of_the_mean_Hall_coefficient_1e-10_m3_C": -2.23}]}, "magnetoresistance": {"about": "The rise of the resistivity in a field, in % and to no finer than 0.001, for equal paths. It depends only on the field times the path. A mean is over fields and currents along x, y and z. These values have no lab check.", "transverse_mean": {"r²SCAN": {"100 T nm": 4.8, "1000 T nm": 100.0}, "PBEsol": {"100 T nm": 6.1, "1000 T nm": 120.0}, "LAK": {"100 T nm": 4.3, "1000 T nm": 97.0}, "HSE06": {"100 T nm": 4.5, "1000 T nm": 98.0}, "r²SCAN with spin–orbit coupling": {"100 T nm": 3.9, "1000 T nm": 110.0}}, "longitudinal_mean": {"r²SCAN": {"100 T nm": 3.2, "1000 T nm": 57.0}, "PBEsol": {"100 T nm": 4.0, "1000 T nm": 62.0}, "LAK": {"100 T nm": 2.9, "1000 T nm": 53.0}, "HSE06": {"100 T nm": 3.0, "1000 T nm": 54.0}, "r²SCAN with spin–orbit coupling": {"100 T nm": 2.3, "1000 T nm": 51.0}}, "in_r²SCAN_at_100_T_nm": {"field along x": {"current along x": 4.4, "current along y": 3.1, "current along z": 6.0}, "field along y": {"current along x": 5.0, "current along y": 1.5, "current along z": 3.8}, "field along z": {"current along x": 7.5, "current along y": 3.7, "current along z": 3.8}}}, "Fermi_surface": {"r²SCAN": {"rho_lambda_1e-16_ohm_m2": {"xx": 112.0, "xz": 41.7, "yy": 44.8, "zx": 41.7, "zz": 84.7, "mean": 62.8}, "mean_speed_1e5_m_s": 4.72, "ballistic_conductance_1e15_S_m2": {"(001)": 0.112, "(100)": 0.0829, "(010)": 0.145, "(110)": 0.144, "(101)": 0.091, "(011)": 0.142, "(111)": 0.138}}, "PBEsol": {"rho_lambda_1e-16_ohm_m2": {"xx": 95.1, "xz": 38.1, "yy": 40.8, "zx": 38.1, "zz": 80.7, "mean": 56.9}, "mean_speed_1e5_m_s": 4.79, "ballistic_conductance_1e15_S_m2": {"(001)": 0.12, "(100)": 0.0958, "(010)": 0.159, "(110)": 0.158, "(101)": 0.0958, "(011)": 0.157, "(111)": 0.152}}, "LAK": {"rho_lambda_1e-16_ohm_m2": {"xx": 118.0, "xz": 42.1, "yy": 47.1, "zx": 42.1, "zz": 85.6, "mean": 65.7}, "mean_speed_1e5_m_s": 4.64, "ballistic_conductance_1e15_S_m2": {"(001)": 0.109, "(100)": 0.078, "(010)": 0.138, "(110)": 0.138, "(101)": 0.0893, "(011)": 0.136, "(111)": 0.132}}, "HSE06": {"rho_lambda_1e-16_ohm_m2": {"xx": 121.0, "xz": 44.6, "yy": 46.6, "zx": 44.6, "zz": 86.4, "mean": 65.3}, "mean_speed_1e5_m_s": 5.06, "ballistic_conductance_1e15_S_m2": {"(001)": 0.11, "(100)": 0.0774, "(010)": 0.139, "(110)": 0.139, "(101)": 0.089, "(011)": 0.137, "(111)": 0.133}}, "r²SCAN with spin–orbit coupling": {"rho_lambda_1e-16_ohm_m2": {"xx": 168.0, "xz": 44.0, "yy": 40.1, "zx": 44.0, "zz": 64.0, "mean": 58.6}, "mean_speed_1e5_m_s": 4.18, "ballistic_conductance_1e15_S_m2": {"(001)": 0.132, "(100)": 0.0662, "(010)": 0.158, "(110)": 0.156, "(101)": 0.109, "(011)": 0.158, "(111)": 0.153}}}, "at_0_K": {"Hall_coefficient_1e-10_m3_C": {"r²SCAN": {"equal_mean_free_paths": {"xx": 18.6, "xz": -6.52, "yy": 23.3, "zx": -1.09, "zz": 33.2, "mean": 25.1}, "equal_relaxation_times": {"xx": -5.32, "xz": -0.771, "yy": -15.4, "zx": 2.88, "zz": 1.67, "mean": -6.34}}, "PBEsol": {"equal_mean_free_paths": {"xx": 17.5, "xz": -10.3, "yy": 23.8, "zx": -7.41, "zz": 27.4, "mean": 22.9}, "equal_relaxation_times": {"xx": -5.03, "xz": -2.01, "yy": -12.3, "zx": 1.26, "zz": 2.02, "mean": -5.11}}, "LAK": {"equal_mean_free_paths": {"xx": 19.6, "xz": -4.05, "yy": 25.7, "zx": 0.653, "zz": 31.5, "mean": 25.6}, "equal_relaxation_times": {"xx": -4.47, "xz": -0.084, "yy": -14.6, "zx": 3.04, "zz": 1.03, "mean": -6.02}}, "HSE06": {"equal_mean_free_paths": {"xx": 18.3, "xz": -4.87, "yy": 26.2, "zx": 1.05, "zz": 32.8, "mean": 25.8}, "equal_relaxation_times": {"xx": -5.29, "xz": -0.278, "yy": -15.5, "zx": 3.78, "zz": 1.67, "mean": -6.39}}, "r²SCAN with spin–orbit coupling": {"equal_mean_free_paths": {"xx": 17.2, "xz": -7.75, "yy": 5.67, "zx": -10.2, "zz": 31.1, "mean": 18.0}, "equal_relaxation_times": {"xx": 7.67, "xz": -6.91, "yy": 28.5, "zx": -17.4, "zz": 12.8, "mean": 16.3}}}, "largest_change_of_a_component_with_finer_meshes_and_sheets_in_r²SCAN": {"equal_mean_free_paths": {"1e-10_m3_C": 0.85, "percent_of_the_largest_component": 2.5}, "equal_relaxation_times": {"1e-10_m3_C": 0.057, "percent_of_the_largest_component": 0.4}}}, "copper_calculated_likewise": {"Hall_coefficient_at_295_K_1e-10_m3_C": {"with_the_phonons'_scattering": {"r²SCAN": -0.399, "PBEsol": -0.389, "RPBE": -0.477}, "equal_mean_free_paths": {"r²SCAN": -0.357, "PBEsol": -0.358, "LAK": -0.35, "HSE06": -0.375}, "equal_relaxation_times": {"r²SCAN": -0.452, "PBEsol": -0.453, "LAK": -0.444, "HSE06": -0.472}}, "transverse_magnetoresistance_at_100_T_nm_percent": {"r²SCAN": 0.027, "PBEsol": 0.027, "LAK": 0.027, "HSE06": 0.028}}, "structure_in_r²SCAN": {"conventional_cell": {"lengths_A": [26.5077, 4.4402, 13.4614], "angles_deg": [90.0, 103.16, 90.0]}, "primitive_vectors_A": [[13.2539, -2.2201, 0.0], [13.2539, 2.2201, 0.0], [-3.065, 0.0, 13.1078]], "fractional_sites": [["Bi", 0.0141, 0.0141, 0.1169], ["Bi", 0.9859, 0.9859, 0.8831], ["Bi", 0.0812, 0.0812, 0.3857], ["Bi", 0.9188, 0.9188, 0.6143], ["Bi", 0.1124, 0.1124, 0.618], ["Bi", 0.8876, 0.8876, 0.382], ["Bi", 0.2109, 0.2109, 0.13], ["Bi", 0.7891, 0.7891, 0.87], ["Bi", 0.3418, 0.3418, 0.6291], ["Bi", 0.6582, 0.6582, 0.3709], ["Bi", 0.368, 0.368, 0.86], ["Bi", 0.632, 0.632, 0.14], ["Bi", 0.4379, 0.4379, 0.1329], ["Bi", 0.5621, 0.5621, 0.8671], ["Bi", 0.4643, 0.4643, 0.3665], ["Bi", 0.5357, 0.5357, 0.6335], ["I", 0.18, 0.18, 0.8939], ["I", 0.82, 0.82, 0.1061], ["I", 0.2682, 0.2682, 0.3609], ["I", 0.7318, 0.7318, 0.6391]]}, "notes_on_the_results": {"doubts": ["The mean Hall coefficient's sign depends on the scattering: r²SCAN's for equal paths is the opposite of that for equal times, and so may be wrong.", "In r²SCAN its ρλ differs 3.2-fold between directions, so a polycrystal's Hall coefficient can lie far from this mean."]}, "run_times": ["relaxation of the crystal in our DFT code, with no result as it ran out of memory: 1,127 s on 32 vCPUs (AMD EPYC 9755).", "r²SCAN relaxation of the crystal, with a search for lower electronic states, in our DFT code (20 atoms): 107 s on one H100.", "r²SCAN Fermi sheets at 295 K, with their orbits in a magnetic field, in our DFT code, in which at least one calculation stopped for want of memory: 407 s on 16 vCPUs (Intel Xeon).", "r²SCAN Fermi sheets at 295 K, with their orbits in a magnetic field, in our DFT code (20 atoms): 383 s on 16 vCPUs (Intel Xeon).", "r²SCAN Fermi sheets at 0 K, with their orbits in a magnetic field, in our DFT code, 2 runs (20 atoms): 211 to 639 s each on 16 vCPUs (Intel Xeon).", "PBEsol Fermi sheets at 295 K, with their orbits in a magnetic field, in our DFT code, in which at least one calculation stopped for want of memory: 367 s on 16 vCPUs (Intel Xeon).", "PBEsol Fermi sheets at 295 K, with their orbits in a magnetic field, in our DFT code (20 atoms): 231 s on 16 vCPUs (Intel Xeon).", "PBEsol Fermi sheets at 0 K, with their orbits in a magnetic field, in our DFT code (20 atoms): 170 s on 16 vCPUs (AMD EPYC).", "LAK Fermi sheets at 295 K, with their orbits in a magnetic field, in our DFT code, in which at least one calculation stopped for want of memory: 424 s on 16 vCPUs (AMD EPYC).", "LAK Fermi sheets at 295 K, with their orbits in a magnetic field, in our DFT code (20 atoms): 249 s on 16 vCPUs (AMD EPYC).", "LAK Fermi sheets at 0 K, with their orbits in a magnetic field, in our DFT code (20 atoms): 337 s on 16 vCPUs (Intel Xeon).", "HSE06 Fermi sheets at 295 K, with their orbits in a magnetic field, in our DFT code, in which at least one calculation stopped for want of memory: 637 s on 16 vCPUs (AMD EPYC).", "HSE06 Fermi sheets at 295 K, with their orbits in a magnetic field, in our DFT code (20 atoms): 131 s on 16 vCPUs (AMD EPYC).", "HSE06 Fermi sheets at 0 K, with their orbits in a magnetic field, in our DFT code (20 atoms): 481 s on 16 vCPUs (AMD EPYC).", "r²SCAN with spin–orbit coupling Fermi sheets at 295 K, with their orbits in a magnetic field, in our DFT code, in which at least one calculation stopped for want of memory, 2 runs: 362 to 807 s each on 16 vCPUs (Intel Xeon).", "r²SCAN with spin–orbit coupling Fermi sheets at 295 K, with their orbits in a magnetic field, in our DFT code (20 atoms): 269 s on 32 vCPUs (Intel Xeon).", "r²SCAN with spin–orbit coupling Fermi sheets at 0 K, with their orbits in a magnetic field, in our DFT code, in which at least one calculation stopped for want of memory: 411 s on 16 vCPUs (AMD EPYC).", "r²SCAN with spin–orbit coupling Fermi sheets at 0 K, with their orbits in a magnetic field, in our DFT code (20 atoms): 634 s on 32 vCPUs (AMD EPYC 9755).", "r²SCAN Fermi sheets at 295 K, for the sum over their triangles, in our DFT code (20 atoms): 1,610 s on 16 vCPUs (Intel Xeon).", "PBEsol Fermi sheets at 295 K, for the sum over their triangles, in our DFT code (20 atoms): 286 s on 16 vCPUs (AMD EPYC).", "LAK Fermi sheets at 295 K, for the sum over their triangles, in our DFT code (20 atoms): 222 s on 16 vCPUs (AMD EPYC).", "HSE06 Fermi sheets at 295 K, for the sum over their triangles, in our DFT code (20 atoms): 604 s on 16 vCPUs (AMD EPYC).", "r²SCAN with spin–orbit coupling Fermi sheets at 295 K, for the sum over their triangles, in our DFT code, in which at least one calculation stopped for want of memory: 287 s on 16 vCPUs (AMD EPYC).", "r²SCAN with spin–orbit coupling Fermi sheets at 295 K, for the sum over their triangles, in our DFT code (20 atoms): 785 s on 32 vCPUs (AMD EPYC)."]}